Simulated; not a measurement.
{"formula": "CaAg2ZrF8", "space_group": "Pmmm", "property": "relaxed structure and formation energy", "method": {"name": "r²SCAN", "program": "dft", "known_error": "On oxides and halides in our tests, it missed measured formation enthalpies by 0.07 eV per atom and volumes by 1% on average. Its competing phases and elements may have used any of our builds. Put on one zero, their energies agreed within 0.13 meV per atom in nine of ten, but about one magnetic run in fifty ended in another state."}, "notes": ["A learned potential took the relaxation's first steps, and DFT finished it. No distortion of lower symmetry was looked for, except any that an order of spins or orbitals brings, so the crystal may be unstable against one.", "The hull is built from a list of measured and predicted phases of these elements, in the same method. Most of those were relaxed by a learned potential and then loosely by DFT, which in a few left the potential's cell as it was.", "In our tests the cohesive energies of 22 transition metals missed by 0.4 eV per atom on average, and a compound carries its elements' errors in proportion.", "A label such as F1 counts that element's sites, in the structure's order.", "The formation energy is relative to fcc Ag, fcc Ca, ω-Zr (lower in r²SCAN than its usual form) and F₂ molecules.", "Our list of phases has no other structure of this formula, so none was compared.", "r²SCAN puts Cu's and Ag's filled d levels too high, so such a compound's gap is typically 1 to 2 eV too narrow, and can close."], "values": {"formation_energy_eV_per_atom": -3.098, "energy_above_hull_meV_per_atom": 61, "cohesive_energy_eV_per_atom": 4.81, "band_gap_eV": 2.97, "gap_is_direct": false, "least_direct_gap_eV": 3.02, "density_g_per_cm3": 4.97, "volume_Å3_per_atom": 13.88, "magnetic_order": "none", "dimensions_of_bonding": 3, "is_polar": false, "nearest_neighbours_Å": {"Zr–F": 2.07, "Ca–F": 2.29, "Ag–F": 2.4}, "neighbours": {"Ag": "8 F (2 at 2.40, 4 at 2.55 and 2 at 2.69 Å) [distorted AgF₈ cube]", "Ca": "8 F (4 at 2.29 and 4 at 2.47 Å) [CaF₈ cube]", "Zr": "8 F (4 at 2.07 and 4 at 2.20 Å) [ZrF₈ cube]", "F1": "2 Ca at 2.29 Å and 2 Ag at 2.40 Å", "F2": "2 Zr at 2.20 Å (116° apart) and 2 Ag at 2.69 Å", "F3": "1 Zr at 2.07 Å, 1 Ca at 2.47 Å and 2 Ag at 2.55 Å"}, "shortest_distances_of_other_pairs_Å": {"Ag–Ag": 3.58, "Ca–Ca": 3.73, "Zr–Zr": 3.73, "Ca–Zr": 3.8, "Ag–Ca": 3.91}, "lowest_mixture_of_other_formulas": [{"formula": "Ca5Zr3F22", "space_group": "P2_12_12", "share_of_atoms": 0.5, "formation_energy_eV_per_atom": -4.177, "structure_is_from": "the Materials Project"}, {"formula": "Ag2ZrF6", "space_group": "C2/c", "share_of_atoms": 0.3, "formation_energy_eV_per_atom": -2.796, "structure_is_by_analogy": true}, {"formula": "AgF", "space_group": "P6_3/mmc", "share_of_atoms": 0.2, "formation_energy_eV_per_atom": -1.159, "structure_is_from": "our own calculations"}], "energy_above_that_mixture_meV_per_atom": 61}, "structure": {"cell": {"a": 3.732, "b": 5.867, "c": 7.608}, "sites": [["Ag", "2q", 0, 0, 0.235], ["Ca", "1f", 0.5, 0.5, 0], ["Zr", "1h", 0.5, 0.5, 0.5], ["F", "2m", 0, 0.2729, 0], ["F", "2n", 0, 0.3023, 0.5], ["F", "4v", 0.5, 0.2889, 0.2815]], "relaxed_in": "r²SCAN", "before_relaxation": {"source": "a calculated one from the Alexandria database", "space_group": "Pmmm", "cell": {"a": 3.792, "b": 5.971, "c": 7.762}, "sites": [["Ag", "2q", 0, 0, 0.2331], ["Ca", "1f", 0.5, 0.5, 0], ["Zr", "1h", 0.5, 0.5, 0.5], ["F", "2m", 0, 0.2739, 0], ["F", "2n", 0, 0.3035, 0.5], ["F", "4v", 0.5, 0.29, 0.2823]]}}, "notes_on_the_results": {"notes": ["Through its 8 F, Ag shares edges with 4 Ag, 4 Ca and 4 Zr. Through its 8 F, Ca shares edges with 8 Ag, 2 Ca and 2 Zr. Through its 8 F, Zr shares edges with 8 Ag, 2 Ca and 2 Zr.", "The AgF in the mixture lies 20 meV per atom below a measured form, which is in space group Fm-3m (COD 9008598).", "No moments survive from a start with parallel spins.", "The band gap is indirect, from the zone-boundary point k = (0.5, 0, 0.5) to Γ. The least direct gap lies at Γ. Here k is in the reciprocal axes of the conventional cell."]}, "run_times": {"relaxation_and_ground_state": ["The learned potential PET-MAD, first guess at the structure, which DFT may not use (12 atoms): 12 s on 4 vCPUs (AMD EPYC).", "r²SCAN single point, 2 runs (12 atoms): 10 s (48 k-points, spin-polarised) and 17 s (240 k-points) on 4 vCPUs (AMD EPYC).", "r²SCAN relaxation (12 atoms, 48 k-points, 6 steps): 16 s on 4 vCPUs (AMD EPYC).", "r²SCAN single point with band energies, 2 runs (12 atoms, 48 k-points): 9 s (bands at 8 k-points) and 19 s (bands at 88 k-points) on 4 vCPUs (AMD EPYC).", "Together these used 5.5 vCPU-minutes."]}}